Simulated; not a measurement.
{"formula": "FrNpS2", "space_group": "P6_3/mmc", "property": "band gap", "method": {"name": "HSE06, without phonons or spin–orbit coupling", "program": "dft", "known_error": "We have no test on such magnets, and in our tests on four magnetic dioxides of actinides HSE06 missed the measured gap by 0.3 eV on average."}, "notes": ["Whether the gap is direct is judged in the zone of the magnetic cell, which is twice as large as the crystal's primitive cell and folds its bands.", "Spin–orbit coupling, which is left out, splits the 5f bands of neptunium, and may change this gap markedly.", "HSE06 with spin–orbit coupling isn't set up here for magnets.", "The remaining notes are on the crystal's structure and ground state.", "Nearly all the compounds of Fr from which the hull is built are copies of like elements' compounds, so a missing competing phase is likelier than usual.", "A partly filled 5f shell has several states in r²SCAN, and a calculation can end in one that is up to 0.1 eV per atom above the lowest, with another gap and another ranking of the magnetic orders.", "The ground state's moments on neptunium are the spins alone, without the orbital moments that spin–orbit coupling brings. The real moments on neptunium, and their order, may be quite different, or they may vanish.", "r²SCAN puts the filled 5f levels of neptunium too high and the empty ones too low, so the real gap may be much wider than r²SCAN's. Spin–orbit coupling, which is left out, splits the 5f bands of neptunium, and may change the band gap markedly.", "r²SCAN+rVV10 can choose the wrong magnetic order, or give one to a crystal that really has none."], "caution": "Some of these results are doubtful; see the notes after them.", "values": {"band_gap_eV": 1.44, "gap_type": "direct", "least_direct_gap_eV": 1.44, "band_gap_with_spin_orbit_eV": null}, "structure": {"cell": {"a": 4.2, "c": 16.307}, "sites": [["Fr", "2c", "1/3", "2/3", 0.25], ["Np", "2a", 0, 0, 0], ["S", "4f", "1/3", "2/3", 0.5906]], "relaxed_in": "r²SCAN+rVV10", "starting_structure": "a guess, made by putting other elements into another crystal's structure, with its cell estimated from like compounds, by learned potentials and a fit to DFT's volumes"}, "ground_state": {"method": "r²SCAN+rVV10", "program": "dft", "energy_above_hull_meV_per_atom": 0, "band_gap_eV": 0.56, "magnetic_order": "antiferromagnetic"}, "notes_on_the_results": {"notes": ["HSE06's state is the lower of two that were found with the d or f orbitals filled differently, by 11 meV per atom."]}, "run_times": {"this_property": ["HSE06 single point with band energies, with its SCF unconverged (16 atoms, 8 k-points, bands at 3 k-points, spin-polarised): 75 s on 32 vCPUs (Intel Xeon).", "HSE06 single point with band energies, 2 runs (16 atoms, 8 k-points, bands at 3 k-points, spin-polarised): 4.6 to 14 min each on 32 vCPUs (Intel Xeon).", "PBEsol+U single point, 2 runs (16 atoms, 6 k-points, spin-polarised): 36 s to 7.0 min each on 4 vCPUs (Intel Xeon).", "PBEsol+U search for the lowest filling of the orbitals (16 atoms, 6 k-points, spin-polarised, light settings): 5.3 min on 4 vCPUs (Intel Xeon).", "Together these used 11 vCPU-hours."]}}